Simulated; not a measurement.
{"step": "Mo(NH3)(CO)5* → Mo(NH2)(CO)5* + H*", "face": "β-Mo₂N(001)", "about": "Part of a network of reactions for the thermal atomic layer deposition of Mo2N on itself. The slab was cut from the crystal at rev-vdW-DF2's lattice (a = 4.244, c = 7.987 Å), and is 10.3 Å thick, with its lowest 67% of atoms held and Mo and N outermost. In rev-vdW-DF2 it had the lowest surface energy of 12 endings with the film's own formula, of 8 low-index faces that aren't polar, each in its smallest cell. In rev-vdW-DF2's tests of this slab with Cl, CO and an adatom, a finer k-mesh than the energies' moved an energy of adsorption by up to 0.03 eV (1.3%), a wider cell (where the site was the same) by 0.01 eV (0.4%), and more held layers by 0.01 eV (0.6%), where the percentages are of those energies' mean size. In rev-vdW-DF2 3.5% of the bulk crystal's phonon modes are imaginary, down to 125i cm⁻¹, so it may distort, though this slab didn't. By that functional's static energies this ending would take up more N wherever the film is stable, so a lone fragment here binds to a face that would probably be partly covered. Vibrations are taken on a rigid slab, so by the reduced mass the stretch of a bond to one of its N, other than H's, can be a quarter or more too low. The film is taken to be this form of the crystal, though it may grow in another, or be amorphous.", "method": "Plane-wave PAW DFT in our DFT code. rev-vdW-DF2 made the structures and vibrations, from starts that learned potentials proposed, and r²SCAN+rVV10, optB88-vdW and RPBE are single points on those structures. optB88-vdW is close kin to rev-vdW-DF2, so their agreement shows little, and RPBE has no dispersion, so it binds large fragments too weakly. A star marks what is adsorbed. Each fragment is alone in its cell on a clean face, where a film that grows is crowded and rough. Energies are electronic, with no zero-point energy unless they say so. The slab is Mo108N54, with its lowest 108 atoms held, in a cell of 1.62 nm² by 30 Å, with a dipole correction. Its k-mesh is 2×2 shifted for structures and 2×2 shifted for energies, which are extrapolated from a Gaussian smearing of 0.2 eV. Each energy had a search for lower electronic states. rev-vdW-DF2's also tested for a magnet, and the other methods have spin only where it found one. Wavenumbers are with the slab held still, so by the reduced mass the stretch of a bond to one of its atoms is too low, by up to about half where that atom is much the lighter. Reactants and products are each at their lowest found, and apart, from runs that aren't among those timed here. Atoms count as bonded within 1.22 times the sum of their covalent radii plus 0.1 Å, and hollows of different stacking aren't told apart.", "search": "The learned potential PET-MAD began 18 scans and 40 guesses with the bonds half made, and refined the lowest, which it also tried at 24 other places. Another learned potential climbed from 32 copies of the lowest tops. DFT tried 1 of the lowest paths, and a lower one may exist. Moves between sites and conformers are taken to be faster than the step. One calculator jumped between all these structures, which is the likely cause of any warning on its trajectory's energy.", "known_errors": ["Against 15 barriers of small molecules on Ru, Rh, Ir and NiAl, derived from measurements (three are those of functionals that match molecular beams, one of them RPBE), the mean absolute error was 0.41 eV (46% of the mean size) in rev-vdW-DF2, 0.50 (55%) in r²SCAN+rVV10, 0.35 (39%) in optB88-vdW and 0.16 (18%) in RPBE. On average rev-vdW-DF2 put the 7 from the gas 0.56 eV (77%) too low, the 5 splittings on the surface 0.29 eV (31%) too low and the 3 recombinations 0.28 eV (22%) too high. In rev-vdW-DF2, 29 differences between them of over 0.2 eV (0.87 on average) were 58% off, and 86% had the right sign. So rev-vdW-DF2 missed our pass mark (0.2 eV and 25%, with differences under 50% off and 85% right in sign). RPBE met it. Trends between faces are barely tested. No measured case had a halogen, a precursor or a large ligand, or was on Mo or a silicide.", "In all 26 whole reactions that were checked against tabulated enthalpies (of metal halides, carbonyls and RuO₄), all four methods put the way from the gaseous precursor to the film too far uphill, by a mean 1.6 to 1.9 eV a molecule (47% to 57% of the mean size). Their spread doesn't show this error, and how it's shared among the steps is unknown.", "A random 162 steps were searched again on PET-MAD alone, about three times as hard and from another seed. In rev-vdW-DF2 its top was over 0.1 eV lower (about 14% of a typical barrier) in 24, and that much higher in 11. Only 10 of the lower ones were converged saddles that lead to the products, and those were at most 0.5 eV lower.", "As a test of the program alone, VASP made r²SCAN+rVV10 single points on the same structures for 1099 steps of smaller fragments without spin. Its barriers differed from our DFT code's by a mean 0.004 eV (0.6% of their mean size), and by at most 0.03."], "outcome": "On the lowest proposed path DFT couldn't converge this step's saddle, so the barrier is only an estimate, which may be too high or too low. The top is no stationary point: DFT relaxed it with its reacting coordinates held where PET-MAD's path was highest, and with springs on any other bond within the adsorbate that was about to part. ", "reaction_energy_eV": {"rev-vdW-DF2": 0.2, "r²SCAN+rVV10": 0.18, "optB88-vdW": 0.18, "RPBE": 0.17, "range": "0.03 eV, 16% of their mean size (0.02 eV without RPBE)", "signs": "agree"}, "in_rev-vdW-DF2": {"apart": {"Mo(NH3)(CO)5*": "Mo to 1 Mo; C to 2 Mo (×2); O to 2 Mo (×2); O to 1 Mo", "Mo(NH2)(CO)5*": "Mo to 2 Mo; C to 1 Mo; O to 1 Mo (×2); C to 2 Mo; N to 1 Mo", "H*": "H to 4 Mo"}, "at_the_top": {"bonds_to_the_slab_Å": {"Mo1–Mo(s)": [3.02], "C2–Mo(s)": [2.66], "O3–Mo(s)": [2.25], "C6–Mo(s)": [2.06, 2.24, 2.5], "O7–Mo(s)": [2.15, 2.19], "O11–Mo(s)": [2.31], "N12–Mo(s)": [2.33], "H13–Mo(s)": [1.87]}, "own_bonds_Å": {"Mo1–C2": 1.96, "C2–O3": 1.2, "Mo1–C4": 2.02, "C4–O5": 1.16, "Mo1–C6": 2.31, "C6–O7": 1.35, "Mo1–C8": 2.1, "C8–O9": 1.15, "Mo1–C10": 1.93, "C10–O11": 1.2, "Mo1–N12": 2.51}, "bader_charge_e": -1.99, "bader_charges_e": {"Mo1": 1.38, "C2": 0.62, "O3": -1.2, "C4": 0.81, "O5": -1.11, "C6": -0.16, "O7": -1.09, "C8": 0.88, "O9": -1.11, "C10": 0.61, "O11": -1.2, "N12": -1.07}, "work_function_eV": {"clean": 4.16, "with_it": 4.53}, "d_band_centre_of_the_bonded_atoms_when_clean_eV": -0.33, "largest_move_of_a_slab_atom_Å": 0.26}}, "notes": ["Whatever has over nine atoms other than H is in a wider cell than the rest. Each energy is taken against its own cell's clean slab."], "run_times": ["a search for a fragment's poses with the learned potential PET-MAD (177 atoms): 3,627 s on 16 vCPUs (Intel Xeon).", "a search for a step's saddles with the learned potential PET-MAD (177 atoms): 4,502 s on 16 vCPUs (Intel Xeon).", "rev-vdW-DF2 search for a saddle and its ends in our DFT code, with the learned potential PET-MAD choosing the steps, 2 runs (177 atoms): 3,955 to 24,976 s each on 16 vCPUs (Intel Xeon).", "rev-vdW-DF2 relaxation of a slab in our DFT code (162 atoms): 446 s on 16 vCPUs (Intel Xeon).", "rev-vdW-DF2 single point on a slab in our DFT code, with a search for lower electronic states, 3 runs (162 to 177 atoms): 199 to 807 s each on 16 vCPUs (AMD EPYC, Intel Xeon).", "r²SCAN+rVV10 single point on a slab in our DFT code, with a search for lower electronic states, 2 runs (162 to 177 atoms): 408 to 519 s each on 16 vCPUs (AMD EPYC, Intel Xeon).", "optB88-vdW single point on a slab in our DFT code, with a search for lower electronic states, 2 runs (162 to 177 atoms): 121 to 597 s each on 16 vCPUs (AMD EPYC, Intel Xeon).", "RPBE single point on a slab in our DFT code, with a search for lower electronic states, 2 runs (162 to 177 atoms): 101 to 104 s each on 16 vCPUs (AMD EPYC, Intel Xeon).", "searches for saddles and their ends with a learned potential, and not DFT (177 atoms): 31 s on one shared H100.", "rev-vdW-DF2 force constants of an adsorbate by finite differences in our DFT code, 3 runs (177 atoms): 1,980 to 6,939 s each on 16 vCPUs (AMD EPYC, Intel Xeon)."]}